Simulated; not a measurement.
{"formula": "Y2NCl3", "space_group": "Pbcn", "property": "lattice thermal conductivity", "of": {"temperature_K": 600}, "method": {"name": "the phonons' Boltzmann equation with three-phonon, four-phonon and isotope scattering, and wave-like tunnelling between branches, on forces from r²SCAN", "program": "The DFT code, phono3py 4.13 and FourPhonon 1.3, with our own scripts for the force constants", "known_error": "In our tests near 300 K, some in PBEsol, crystals that were too anharmonic for this method or had imaginary modes came out at 0.3 to 4 times the measured value."}, "notes": ["The crystal is taken as perfectly ordered, and any mixing of its elements on one kind of site, as in a solid solution, would usually lower the conductivity, and greatly if their masses differ widely.", "An element's sites are numbered in the order in which the structure lists them.", "Wavevectors q are in the reciprocal axes of the conventional cell.", "The remaining notes are on the crystal's structure and ground state.", "The gap of a halide in r²SCAN is typically 25 to 35% too narrow, by our tests."], "caution": "Some of these results are doubtful; see the notes after them.", "structure": {"cell": {"a": 12.832, "b": 6.686, "c": 6.115}, "sites": [["Y", "8d", 0.0915, 0.1706, 0.0086], ["N", "4c", 0, 0.9869, 0.25], ["Cl", "4c", 0, 0.4922, 0.25], ["Cl", "8d", 0.2236, 0.1345, 0.3865]], "relaxed_in": "r²SCAN", "starting_structure": "a calculated one from the Materials Cloud three-dimensional crystals database, as copied in the data set Massive Atomic Diversity"}, "values": {"conductivity_W_per_m_K": null}, "ground_state": {"method": "r²SCAN", "program": "dft", "energy_above_hull_meV_per_atom": 0, "magnetic_order": "none"}, "notes_on_the_results": {"notes": ["The conductivity isn't settled, since at 600 K the calculated widths of its phonons are on average 8.8% of their frequencies, and we trust this perturbation theory only up to 8%. The fitted force constants give no imaginary phonon.", "The solution itself came to 1.06 W/(m K), as a mean over directions. That and the figures below may be far off, and count as no values. In our tests, crystals that were too anharmonic mostly came out at 0.4 to 0.9 times their measured conductivities, but CuI at 4 times. The force constants were fitted to the forces in 58 randomly displaced supercells, with Born charges found by perturbation theory with r²SCAN.", "By direction, the solution came to 0.74 W/(m K) along a, 0.76 along b and 1.69 along c.", "The heat capacity is 1.84 MJ/(m³ K). In displacements as large as classical thermal motion's, the cubic forces are 22% of the harmonic ones. The strongest bonds set that figure, which says little of a loosely held atom. Over all the modes, most of which carry little heat, the phonons' widths are on average 8.8% of their frequencies. Four-phonon collisions make 17% of the scattering of those that carry the heat.", "Half of the heat is carried by phonons below 84 cm⁻¹, and nine tenths below 491, in a spectrum that reaches 636 and whose widest gap runs from 319 to 410. Half is carried by free paths of over 1.8 nm, in modes that hold 3.0% of the heat capacity. Half is carried by phonons that are faster than 2.3 km/s, and half by those that live longer than 0.71 ps. These medians follow whichever modes still carry the heat, so more scattering can raise them. Those figures are of the mean over directions. In the worst one, half of the heat is carried by modes that hold 0.32% of the heat capacity, and the carriers' velocities have a median component that way of 2.2 km/s, and their lifetimes a median of 2.1 ps. In the best, those are 2.3%, 2.3 km/s and 0.46 ps.", "By frequency, in steps of 100 cm⁻¹ from zero, the shares of the heat are 54, 15, 9, 0, 12 and 8%, with 1% above 600. By branch, counted from the lowest at each wavevector, the first 6 carry 12, 13, 12, 3, 2 and 1%, and the other 66 together 56%.", "These are the 8 modes with the largest shares of the heat on this mesh of 315 wavevectors, each with its number of equivalent wavevectors, its frequency, speed and lifetime, and their joint share: branch 3 at q = (1/5, 0, 0), ×2, 28 cm⁻¹, 5.3 km/s, 9.1 ps, 2.8%; branch 3 at q = (0, 0, 1/9), ×2, 37 cm⁻¹, 5.7 km/s, 4.7 ps, 2.1%; branch 3 at q = (1/5, 0, 1/9), ×4, 42 cm⁻¹, 5.0 km/s, 3.7 ps, 2.1%; branch 2 at q = (1/5, 1/7, 1/9), ×8, 36 cm⁻¹, 3.6 km/s, 3.1 ps, 1.8%; branch 2 at q = (1/5, 0, 1/9), ×4, 27 cm⁻¹, 3.4 km/s, 6.5 ps, 1.7%; branch 2 at q = (0, 0, 1/9), ×2, 14 cm⁻¹, 2.3 km/s, 18 ps, 1.4%; branch 1 at q = (1/5, 0, 0), ×2, 12 cm⁻¹, 2.3 km/s, 22 ps, 1.3%; branch 1 at q = (1/5, 1/7, 1/9), ×8, 29 cm⁻¹, 2.6 km/s, 4.0 ps, 1.2%. The modes nearest Γ also stand for the longer waves that the mesh misses, so their shares, and those of the lowest frequencies, depend on the mesh. The four-phonon rates are sampled at random, so the lifetime and share of a mode that is scattered mostly that way can be far off.", "It would be 15% higher without four-phonon scattering, 1% higher with one isotope of each element, and 1% lower by relaxation times, which treat every collision as resisting the flow. Tunnelling between modes gives 37% of it, or 0.39 W/(m K), which is left out of the shares of the heat above. Our own correction for the longest sound waves, which phono3py's mesh samples poorly, gives 5% of the conductivity. In grains of 100 nm, whose walls scatter every phonon, it is 1.02 W/(m K), or 96% as much. That includes 0.39 W/(m K) of tunnelling, which was calculated again with the walls' scattering added to the modes' widths. Of the heat in those grains, tunnelling aside, half is carried below 95 cm⁻¹ and nine tenths below 494, and the lowest three branches carry 34%. With tunnelling, the conductivity within such a grain is 0.69 W/(m K) along a, 0.74 along b and 1.63 along c. Tunnelling isn't calculated again for the mean values without four-phonon scattering and with one isotope of each element, but is held at 0.39 W/(m K).", "By the fitted force constants, the lowest optical mode at Γ is 45 cm⁻¹, moving the atoms mostly along c, with 67% of its kinetic energy on Y and 27% on Cl (25% on Cl1); and the lowest mode of the waves that double the cell, at q = (1/2, 0, 0), is 29 cm⁻¹, moving the atoms mostly along c, with 60% of its kinetic energy on Y and 36% on Cl (21% on Cl2 and 15% on Cl1). Under 40 cm⁻¹ the fit can be off by tens of cm⁻¹, and can hide a weak instability. A mode can be low because its atoms are heavy, so these shares needn't show which atom is held most loosely.", "At 600 K its phonons are strongly damped. Heat then also shifts their frequencies, which is left out, and can change the value by a third or more.", "A separate calculation of its harmonic spectrum, by frozen waves, found no imaginary mode at its own wavevectors."]}, "run_times": {"this_property": ["Drawing of randomly displaced supercells: 2 s on 4 vCPUs (Intel Xeon).", "r²SCAN single point, 50 runs: from 9 s (96 atoms, 2 k-points) to 34 s (120 atoms, 6 k-points) on 16 vCPUs, summing to 12 min.", "r²SCAN single point, 12 runs (72 atoms, 2 k-points): 21 to 24 s each on 4 vCPUs (AMD EPYC), summing to 4.5 min.", "r²SCAN DFPT permittivity and Born charges with their ground state (24 atoms, 18 k-points, further k-points of its own for the field's response): 27 s on 16 vCPUs (AMD EPYC).", "phono3py and FourPhonon, phonon Boltzmann transport with three-phonon scattering and randomly sampled four-phonon processes, after a fit of force constants to given forces (24 atoms, 315 three-phonon q-points): 5.8 min on 16 vCPUs (AMD EPYC).", "Together these used 5.2 vCPU-hours."]}}